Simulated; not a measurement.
{"formula": "BaCeAg2Cl8", "space_group": "P-1", "property": "band gap", "method": {"name": "HSE06, without phonons or spin–orbit coupling, but for the values that name the coupling", "program": "dft", "known_error": "In our three tests on gaps that end in an empty f level, HSE06 without spin–orbit coupling lay 0 to 1.1 eV above the measured optical gap."}, "notes": ["The change that spin–orbit coupling makes to the gap is from HSE06 made self-consistent with it.", "Coordinates of k are in the reciprocal axes of the conventional cell."], "caution": "The crystal's structure or ground state is in some doubt; see the notes after the results.", "values": {"band_gap_eV": 1.3, "gap_type": "indirect", "valence_top_at": "zone-boundary point k = (0.5, 0, 0)", "conduction_bottom_at": "zone-boundary point k = (0, 0.5, 0)", "least_direct_gap_eV": 1.36, "least_direct_gap_at": "zone-boundary point k = (0.5, 0, 0)", "band_gap_with_spin_orbit_eV": 1.19, "least_direct_gap_with_spin_orbit_eV": 1.23}, "structure": {"cell": {"a": 4.847, "b": 6.902, "c": 9.797, "alpha": 83.8, "beta": 88.99, "gamma": 76.77}, "sites": [["Ag", "2i", 0.3976, 0.4475, 0.2073], ["Ba", "1a", 0, 0, 0], ["Ce", "1b", 0, 0, 0.5], ["Cl", "2i", 0.0588, 0.7435, 0.7436], ["Cl", "2i", 0.066, 0.7577, 0.2979], ["Cl", "2i", 0.4377, 0.2316, 0.4738], ["Cl", "2i", 0.4059, 0.2822, 0.9723]], "relaxed_in": "r²SCAN+rVV10", "starting_structure": "a calculated one from the Alexandria database"}, "ground_state": {"method": "r²SCAN+rVV10", "program": "dft", "energy_above_hull_meV_per_atom": 70, "band_gap_eV": 0.41, "magnetic_order": "none"}, "notes_on_the_results": {"notes": ["The remaining notes are on the crystal's structure and ground state.", "The crystal's relaxation moved far from the starting structure."]}, "run_times": {"this_property": ["HSE06 single point with band energies (12 atoms, 64 k-points, bands at 1 k-point): 2.4 min on 32 vCPUs (Intel Xeon).", "HSE06 single point with band energies (12 atoms, 18 k-points, bands at 7 k-points): 2.3 min on 16 vCPUs (Intel Xeon).", "r²SCAN+SOC single point with band energies (12 atoms, 40 k-points, with a search for the band edges over many further k-points): 33 s on 16 vCPUs (Intel Xeon).", "HSE06+SOC single point with band energies (12 atoms, 18 k-points, bands at 3 k-points): 14 min on 16 vCPUs (Intel Xeon).", "r²SCAN single point (12 atoms, 30 k-points): 11 s on 4 vCPUs (Intel Xeon).", "r²SCAN single point (12 atoms, 140 k-points): 18 s on 16 vCPUs (Intel Xeon).", "r²SCAN single point with band energies, 3 runs (12 atoms, 80 k-points): from 18 s (bands at 30 k-points) to 21 s (bands at 240 k-points) on 16 vCPUs (Intel Xeon), summing to 59 s.", "Together these used 6.0 vCPU-hours."]}}